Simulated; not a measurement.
{"formula": "Ta6Mo5Sb", "space_group": "Immm", "property": "optical response and colour of a metal", "method": {"name": "r²SCAN", "program": "dft", "known_error": "In our tests on 21 metals, its reflectance near 633 nm missed the measured one by 4 percentage points in the median, but by 19 to 28 in copper, TiN and AuAl₂, and in an earlier test by 38 in VN."}, "notes": ["The spectrum is that of independent particles, without local fields or spin–orbit coupling. The free electrons' damping isn't calculated, but taken as 0.1 eV. The transitions between bands are smeared by 0.1 eV, and their lifetimes, which would smooth peaks and dips, are left out.", "A reflectance is a flat surface's at normal incidence, and the colour is that of its mirror reflection in daylight. They and ε are means over polarisations. The film is free-standing and has that mean ε, and the sunlight is AM1.5G. The sphere is far smaller than the wavelength, and a value for a range is a mean over photon energy.", "The lowest plasmon is taken as the first energy at which ε₁ rises through zero with an ε₂ under 2, or under 5 if that zero is sharp. The strongest peak of energy loss can lie far higher. Over 8 eV ε₁ often grazes zero, so the plasmon can be many eV wide, and another zero could have counted. Its energy hasn't been tested against measurement."], "structure": {"cell": {"a": 4.586, "b": 6.531, "c": 13.717}, "sites": [["Ta", "4g", 0, 0.232, 0], ["Ta", "8l", 0, 0.256, 0.3284], ["Mo", "2b", 0, 0.5, 0.5], ["Mo", "4i", 0, 0, 0.1686], ["Mo", "4j", 0.5, 0, 0.3389], ["Sb", "2c", 0.5, 0.5, 0]], "relaxed_in": "r²SCAN", "starting_structure": "a calculated one from the Alexandria database"}, "values": {"unscreened_plasma_energy_of_free_electrons_eV": 3.23, "least_unscreened_plasma_energy_over_polarisations_eV": 3.15, "polarisation_of_plasmon_and_onset": "none, as they are those of the mean ε", "lowest_plasmon_eV": 22.38, "interband_onset_eV": null, "reflectance_percent": {"450 nm": 54, "550 nm": 56, "633 nm": 59, "650 nm": 59}, "permittivity_at_633_nm": {"ε1": 4.0, "ε2": 32}, "interband_ε2": {"0.5 eV": 66, "0.75 eV": 52, "1 eV": 40, "1.25 eV": 40, "1.5 eV": 39, "2 eV": 31, "3 eV": 23, "5 eV": 18}, "colour_CIELAB": {"L*": 80, "a*": 1, "b*": 2, "C*": 2}, "sunlight_absorbed_by_an_opaque_piece_percent": 40, "daylight_through_a_10_nm_film_percent": 15, "width_of_hyperbolic_range_eV": 0.0, "absorption_of_a_small_sphere_in_water_um2_per_um3": {"400 to 700 nm": 9.2, "700 to 1350 nm": 3.2}, "mean_interband_ε2_from_800_to_2500_nm": 46}, "ground_state": {"method": "r²SCAN", "program": "dft", "energy_above_hull_meV_per_atom": 44, "magnetic_order": "none"}, "notes_on_the_results": {"notes": ["The free electrons' plasma energy is 3.23 eV (3.1 along a, 3.4 along b and 3.2 along c). The mean ε₁ first rises through zero at 0.56 eV, but with an ε₂ of 66 that is too damped to count as a plasmon. The lowest zero that is sharp, or has little loss, is the plasmon at 22.38 eV.", "The mean ε₂ of the transitions between bands is already over 1 at 0.3 eV, the lowest energy that is looked at, so no onset is given. A clear window, in which it stays under 1 just above the plasmon, is looked for only where the plasmon lies under 5 eV.", "At 633 nm, depending on the polarisation, it reflects 57% along a, 61% along b and 59% along c, a contrast of 4 points.", "The absorption of a small sphere of it in water has no strong, clear peak between 0.5 and 5 eV, but rises to 30 μm² per μm³ by 5 eV. The sphere's plasmon needs ε₁ near −3.5 and a small ε₂.", "From 3.48 eV to 3.82 eV, ε₁ is negative for one polarisation and positive for another, and that is the widest of several such stretches. But to count as hyperbolic it has to be larger in size than ε₂ in both, and no such range is 0.05 eV wide. Within that stretch it comes nearest at 3.64 eV, where ε is 1.0 + 22i along a, 1.2 + 23i along b and −1.0 + 22i along c."]}, "run_times": {"this_property": ["r²SCAN single point with independent-particle optics (12 atoms, 320 k-points, 160-point k-mesh for the optics, 199 bands, k·p interpolation between the k-points): 5.0 min on 4 vCPUs (Intel Xeon)."]}}